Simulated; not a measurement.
{"material": "amorphous SiO₂/largely crystalline HfO₂ with an oxide layer of Ti", "family": "dipole layers between amorphous silica and largely crystalline hafnia", "design": {"dopant": "Ti", "codopant": null, "share": 50}, "added_cations_1e14_per_cm2": {"Ti": 7.26}, "method": "Learned potentials made this structure. NEP89 quenched the two films, and PET-MAD relaxed them, and then, with every mass set to 25 u, melted the middle of the stack at 5000 K, held it at 3200 K for 4.5 ps, cooled it to 1400 K in 9 ps and then to 100 K, and relaxed it. r²SCAN at 500 eV (PAW, Γ point, dipole correction) then relaxed it for up to 12 steps, towards 0.12 eV/Å. Atoms tagged 0 stayed where the potentials put them, and those tagged 2 moved as one body. The undoped stacks' and crystalline oxides' values were calculated beforehand in the DFT code, with the same PAW files. A threshold shift is the vacuum step of a blank, which is the same stack with a layer of HfO₂, less this stack's.", "check_against_measurements": "This method missed its check: for six elements, differences between mean shifts were 0.32 V off, where 0.25 was allowed and predicting no change gives 0.44. That supports a large change's direction, and not its size. The other quantities are unchecked. Measured with Ti alone, in other stacks: about +0.25 V for 1 nm of its oxide (Maeng et al., Applied Physics Letters 96, 082905, 2010).", "limits": "There is no silicon channel, gate metal or fixed charge, and the layer was put at the interface by hand. The potentials have no explicit long-range electrostatics. PET-MAD's energies favour large dipoles more than r²SCAN's do, so it probably exaggerates differences between layers. The slab's free faces can set its gap. The melt's height is fixed by an assumed volume for each oxide, which the added thickness mostly repeats.", "note": "This is one small glass. Its step scatters from glass to glass by 0.6 to 1.2 V, depending on the layer, so only the mean of many is a prediction. A state's shares are as the DFT code divides it among the atoms, and another division would give other shares.", "zero_of_the_shifts": "The blank only adds HfO₂ to HfO₂, which should shift nothing, yet its vacuum step lies 0.26 ± 0.05 V from that of the stack with no layer, for an unknown cause. So the zero of these shifts is unsure by about that much, and those from the blank were mostly more negative than the measured ones. This layer's mean shift is negative from the blank and positive from the stack with no layer, so the calculation doesn't show which way it moves a threshold.", "threshold_shift_of_all_cells_V": {"mean": -0.029, "standard_error": 0.062, "cells": 127, "mean_from_the_stack_with_no_layer": 0.234}, "r2SCAN": {"vacuum_step_hafnia_less_silica_eV": -1.829, "slab_gap_eV": 2.939, "highest_filled_state_shares": {"Si": 0.0, "O": 0.92, "Hf": 0.02, "Ti": 0.06}, "lowest_empty_state_shares": {"Si": 0.0, "O": 0.21, "Hf": 0.03, "Ti": 0.77}, "threshold_shift_V": -0.253, "largest_force_left_eV_per_angstrom": 0.087, "dopants": {"Ti": {"effective_coordination_number": 4.16, "oxygen_bond_angstrom": 1.861, "share_of_its_oxygens_on_Si": 0.3, "share_of_its_oxygens_on_Hf": 0.6}}, "Si_O_Si_bridges": 42, "oxygens_on_one_Si": 12, "O_O_bonds": 0}, "structure_from_the_learned_potentials": {"cell_angstrom": [10.5, 10.5, 29.0], "elements": "Si Si Si O O Si O Si O O O O O Si O Si O Si O O O Si O O Si O O O O O Si Si Si O Si Si O Si O O O O Si O Si O O O O O Si Si O O O Si Si O O O Si O O Si O O O O O O O O Hf O O O Hf O O O O O O O O O O O Hf Hf O O O O Hf O Hf Hf Hf Hf Hf O O O O Hf O Hf O Hf Hf O O O O Hf O O Hf O Hf Hf Hf O O Hf Hf O Hf Hf O O O O Hf O O O O O O O O O O Ti O Ti Ti O O Ti O O O O O Ti O Ti O Ti O O O O O Ti", "tags": "100000100111101010100010000011111100110000011010001111111110111101101000122212212212222111111221112121211212122211211122211221112212212111221221111111111111111111111111", "positions_angstrom": [[6.062, 5.801, 12.946], [4.351, 6.326, 8.883], [2.448, 8.462, 8.034], [2.838, 4.144, 6.194], [7.627, 9.33, 5.336], [5.653, 1.527, 7.783], [5.144, 0.746, 9.119], [7.677, 0.293, 6.031], [6.146, 0.677, 6.464], [7.019, 5.152, 11.723], [4.558, 9.072, 10.657], [1.582, 4.67, 12.965], [3.382, 9.599, 15.063], [7.079, 5.138, 6.136], [6.498, 10.382, 14.174], [1.261, 4.443, 6.444], [4.16, 6.304, 10.452], [0.442, 7.311, 6.385], [2.378, 10.04, 12.748], [1.574, 8.473, 6.651], [0.241, 3.421, 5.643], [9.214, 2.897, 5.959], [2.703, 7.624, 11.798], [8.537, 1.519, 5.3], [8.112, 7.9, 5.966], [5.745, 7.101, 8.725], [7.882, 7.853, 7.587], [10.353, 6.924, 7.836], [9.397, 4.997, 9.797], [0.782, 10.439, 14.752], [9.488, 1.494, 11.423], [9.839, 9.715, 15.007], [4.286, 7.636, 11.39], [1.191, 6.095, 10.087], [7.291, 6.694, 8.576], [4.309, 4.074, 6.873], [0.253, 8.147, 11.581], [7.719, 0.952, 14.066], [3.362, 9.729, 8.382], [4.557, 2.524, 7.185], [8.149, 4.062, 5.575], [8.451, 0.153, 7.448], [8.473, 1.536, 8.317], [8.397, 1.041, 12.564], [1.87, 0.737, 11.807], [7.405, 5.312, 7.728], [0.314, 0.545, 11.391], [3.285, 7.091, 7.948], [7.002, 2.208, 8.387], [9.685, 7.836, 5.532], [3.994, 10.312, 9.741], [8.42, 5.694, 10.987], [7.895, 6.905, 10.042], [1.58, 8.498, 9.414], [9.299, 6.112, 12.249], [2.019, 9.51, 14.222], [0.774, 3.254, 12.998], [8.933, 1.434, 9.897], [1.287, 8.018, 14.218], [4.376, 4.826, 8.307], [1.465, 7.564, 10.72], [5.445, 7.289, 12.462], [10.038, 2.976, 11.95], [0.173, 5.605, 8.914], [0.984, 4.418, 8.064], [1.898, 2.123, 12.66], [2.912, 0.713, 10.562], [9.368, 2.627, 7.557], [10.066, 8.572, 16.133], [7.318, 6.586, 5.402], [1.026, 5.926, 5.806], [5.529, 4.662, 5.947], [9.147, 1.068, 18.518], [3.82, 6.395, 21.878], [6.307, 1.148, 23.637], [3.82, 9.894, 21.879], [4.204, 4.844, 18.3], [6.349, 6.395, 21.68], [1.102, 6.391, 21.701], [8.848, 6.192, 18.577], [6.306, 4.646, 23.634], [3.507, 1.141, 23.697], [5.168, 0.96, 19.884], [8.747, 8.142, 23.7], [1.061, 4.641, 23.657], [6.307, 8.151, 23.63], [9.076, 2.888, 21.885], [10.478, 1.195, 20.1], [6.598, 9.806, 19.51], [1.338, 9.956, 19.606], [5.154, 8.262, 20.045], [0.021, 4.676, 19.831], [0.099, 4.895, 16.61], [6.349, 9.902, 21.676], [2.358, 6.392, 23.28], [7.523, 2.293, 17.796], [1.483, 6.503, 19.584], [6.45, 2.667, 19.597], [10.194, 1.139, 22.18], [6.291, 2.916, 16.302], [7.6, 9.893, 23.265], [5.14, 1.201, 16.279], [1.103, 9.893, 21.699], [7.745, 1.062, 19.991], [2.612, 4.733, 19.903], [2.358, 2.89, 23.28], [7.807, 7.428, 16.712], [10.191, 4.639, 22.183], [7.981, 9.954, 17.986], [7.599, 6.392, 23.267], [2.358, 9.892, 23.281], [9.076, 9.89, 21.883], [10.484, 8.141, 20.005], [5.362, 4.629, 20.018], [6.351, 2.891, 21.677], [1.409, 3.074, 19.544], [5.285, 4.662, 16.399], [10.387, 2.748, 17.983], [7.599, 2.889, 23.266], [3.507, 8.142, 23.696], [4.938, 4.644, 22.161], [5.268, 9.726, 15.58], [7.006, 6.21, 19.665], [1.104, 2.886, 21.698], [3.822, 2.893, 21.881], [9.23, 8.235, 18.085], [3.917, 0.941, 18.025], [2.544, 8.196, 20.034], [4.937, 8.146, 22.159], [4.939, 1.144, 22.16], [5.301, 7.746, 15.726], [1.062, 8.143, 23.657], [8.745, 4.639, 23.698], [3.166, 6.624, 18.202], [10.192, 8.142, 22.182], [7.721, 8.11, 19.697], [5.767, 6.358, 18.148], [5.211, 9.645, 17.842], [1.063, 1.144, 23.657], [8.749, 1.138, 23.699], [7.242, 2.415, 14.604], [9.077, 6.391, 21.888], [3.506, 4.643, 23.695], [7.846, 4.228, 19.548], [2.388, 6.069, 15.442], [3.904, 8.241, 18.684], [8.814, 0.454, 15.229], [9.225, 4.462, 18.311], [0.819, 6.842, 15.931], [2.844, 3.416, 15.04], [9.218, 8.914, 13.709], [6.46, 6.461, 16.132], [6.928, 5.911, 14.314], [2.317, 1.419, 16.747], [0.102, 3.198, 14.552], [10.46, 10.04, 18.184], [9.992, 6.243, 14.676], [3.023, 4.923, 14.125], [8.094, 4.419, 16.499], [9.449, 4.594, 15.28], [2.476, 1.335, 19.497], [10.138, 7.497, 13.13], [2.803, 9.677, 18.152], [4.667, 4.991, 13.285], [0.658, 7.101, 17.758], [4.948, 2.854, 18.193], [2.393, 3.783, 17.719], [1.605, 2.923, 16.311]]}, "structure_after_r2SCAN": {"cell_angstrom": [10.5, 10.5, 29.0], "elements": "Si Si Si O O Si O Si O O O O O Si O Si O Si O O O Si O O Si O O O O O Si Si Si O Si Si O Si O O O O Si O Si O O O O O Si Si O O O Si Si O O O Si O O Si O O O O O O O O Hf O O O Hf O O O O O O O O O O O Hf Hf O O O O Hf O Hf Hf Hf Hf Hf O O O O Hf O Hf O Hf Hf O O O O Hf O O Hf O Hf Hf Hf O O Hf Hf O Hf Hf O O O O Hf O O O O O O O O O O Ti O Ti Ti O O Ti O O O O O Ti O Ti O Ti O O O O O Ti", "tags": "100000100111101010100010000011111100110000011010001111111110111101101000122212212212222111111221112121211212122211211122211221112212212111221221111111111111111111111111", "positions_angstrom": [[6.071, 5.743, 12.837], [4.351, 6.326, 8.883], [2.448, 8.462, 8.034], [2.838, 4.144, 6.194], [7.627, 9.33, 5.336], [5.653, 1.527, 7.783], [5.178, 0.718, 9.109], [7.677, 0.293, 6.031], [6.146, 0.677, 6.464], [7.002, 5.103, 11.606], [4.545, 9.059, 10.656], [1.576, 4.658, 12.858], [3.366, 9.511, 14.988], [7.079, 5.138, 6.136], [6.521, 10.315, 14.04], [1.261, 4.443, 6.444], [4.149, 6.287, 10.446], [0.442, 7.311, 6.385], [2.413, 10.02, 12.67], [1.574, 8.473, 6.651], [0.241, 3.421, 5.643], [9.214, 2.897, 5.959], [2.699, 7.584, 11.797], [8.537, 1.519, 5.3], [8.112, 7.9, 5.966], [5.745, 7.101, 8.725], [7.882, 7.853, 7.587], [10.353, 6.924, 7.836], [9.391, 4.963, 9.746], [0.774, 10.415, 14.626], [9.527, 1.453, 11.364], [9.836, 9.685, 14.897], [4.28, 7.619, 11.378], [1.18, 6.076, 10.08], [7.291, 6.694, 8.576], [4.309, 4.074, 6.873], [0.236, 8.132, 11.53], [7.732, 0.893, 13.956], [3.362, 9.729, 8.382], [4.557, 2.524, 7.185], [8.149, 4.062, 5.575], [8.451, 0.153, 7.448], [8.473, 1.536, 8.317], [8.448, 0.979, 12.489], [1.899, 0.723, 11.743], [7.405, 5.312, 7.728], [0.353, 0.514, 11.318], [3.285, 7.091, 7.948], [7.002, 2.208, 8.387], [9.685, 7.836, 5.532], [4.015, 10.303, 9.727], [8.42, 5.65, 10.927], [7.93, 6.907, 10.028], [1.598, 8.486, 9.419], [9.291, 6.029, 12.206], [2.013, 9.471, 14.124], [0.791, 3.233, 12.896], [8.942, 1.401, 9.867], [1.272, 7.986, 14.106], [4.376, 4.826, 8.307], [1.47, 7.539, 10.707], [5.462, 7.253, 12.422], [10.059, 2.947, 11.858], [0.169, 5.599, 8.896], [0.984, 4.418, 8.064], [1.918, 2.107, 12.592], [2.952, 0.738, 10.519], [9.368, 2.627, 7.557], [10.095, 8.537, 16.005], [7.318, 6.586, 5.402], [1.026, 5.926, 5.806], [5.529, 4.662, 5.947], [9.196, 1.023, 18.332], [3.917, 6.339, 21.693], [6.405, 1.092, 23.452], [3.918, 9.838, 21.695], [4.266, 4.786, 18.12], [6.447, 6.339, 21.495], [1.2, 6.335, 21.516], [8.939, 6.155, 18.448], [6.404, 4.59, 23.449], [3.605, 1.085, 23.513], [5.244, 0.903, 19.701], [8.844, 8.086, 23.515], [1.159, 4.585, 23.472], [6.404, 8.095, 23.445], [9.174, 2.832, 21.701], [10.556, 1.157, 19.91], [6.67, 9.757, 19.324], [1.4, 9.913, 19.427], [5.242, 8.198, 19.853], [0.101, 4.626, 19.671], [0.144, 4.862, 16.482], [6.446, 9.846, 21.491], [2.456, 6.336, 23.096], [7.526, 2.195, 17.606], [1.575, 6.447, 19.418], [6.512, 2.612, 19.409], [10.292, 1.084, 21.996], [6.296, 2.853, 16.129], [7.697, 9.837, 23.08], [5.134, 1.156, 16.09], [1.201, 9.837, 21.515], [7.822, 1.015, 19.818], [2.689, 4.67, 19.725], [2.456, 2.834, 23.095], [7.875, 7.353, 16.573], [10.289, 4.583, 21.998], [8.039, 9.897, 17.814], [7.697, 6.336, 23.082], [2.456, 9.836, 23.096], [9.174, 9.834, 21.699], [10.572, 8.092, 19.835], [5.442, 4.576, 19.837], [6.449, 2.835, 21.493], [1.472, 3.014, 19.361], [5.297, 4.603, 16.218], [10.425, 2.712, 17.814], [7.697, 2.833, 23.082], [3.604, 8.086, 23.512], [5.036, 4.588, 21.976], [5.273, 9.665, 15.425], [7.083, 6.157, 19.486], [1.201, 2.83, 21.513], [3.92, 2.837, 21.697], [9.295, 8.19, 17.939], [3.968, 0.897, 17.848], [2.624, 8.144, 19.87], [5.034, 8.09, 21.974], [5.037, 1.088, 21.976], [5.359, 7.688, 15.578], [1.16, 8.087, 23.473], [8.843, 4.583, 23.513], [3.252, 6.576, 18.044], [10.29, 8.086, 21.998], [7.79, 8.062, 19.53], [5.861, 6.262, 17.966], [5.268, 9.607, 17.654], [1.161, 1.088, 23.473], [8.847, 1.082, 23.514], [7.244, 2.364, 14.449], [9.174, 6.336, 21.703], [3.603, 4.588, 23.511], [7.916, 4.161, 19.353], [2.429, 6.025, 15.291], [3.957, 8.201, 18.522], [8.816, 0.425, 15.144], [9.311, 4.436, 18.16], [0.868, 6.804, 15.792], [2.88, 3.361, 14.879], [9.175, 8.89, 13.618], [6.516, 6.404, 15.993], [6.967, 5.82, 14.189], [2.338, 1.359, 16.591], [0.116, 3.161, 14.442], [10.517, 9.995, 18.024], [10.001, 6.225, 14.592], [3.048, 4.879, 13.981], [8.136, 4.367, 16.384], [9.476, 4.566, 15.164], [2.546, 1.295, 19.32], [10.087, 7.468, 13.047], [2.858, 9.636, 17.992], [4.691, 4.916, 13.146], [0.747, 7.064, 17.612], [4.986, 2.803, 18.028], [2.436, 3.734, 17.542], [1.639, 2.863, 16.146]]}, "run_times": ["melt and quench of 2 cells with the learned potential PET-MAD, 64 runs (168 atoms): 2,288 to 5,323 s each on 4 vCPUs (AMD EPYC, Intel Xeon).", "r²SCAN relaxation, 128 runs (168 atoms): 71 to 881 s each on 16 vCPUs (AMD EPYC, Intel Xeon).", "HSE06 single point, 4 runs (168 atoms): 429 to 846 s each on 16 vCPUs (AMD EPYC, Intel Xeon)."]}